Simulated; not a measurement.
{"formula": "MgZnTe2", "space_group": "Pmn2_1", "property": "spin–orbit splittings at the band edges", "method": {"name": "r²SCAN with spin–orbit coupling", "program": "dft", "known_error": "In our tests on 11 semiconductors with no atom heavier than tellurium, r²SCAN's split-off energies were typically 5% under the measured ones (in Carrier and Wei, arXiv:cond-mat/0403409), while its gaps are usually too narrow, and its spin splittings have had only one test against measurement (Sakano et al., arXiv:1205.3005)."}, "notes": ["The bands, and so the gap, were made self-consistent with spin–orbit coupling, with no atom moved.", "The remaining notes are on the crystal's structure and ground state.", "The gap in r²SCAN+rVV10 is typically 20 to 30% too narrow, by our tests.", "With spin–orbit coupling a gap in r²SCAN+rVV10 is usually too narrow, so it needn't be nearer the real one than the gap without."], "values": {"r²SCAN_gap_without_the_coupling_eV": 2.36, "r²SCAN_gap_with_the_coupling_eV": 2.11, "valence_top_at": "Γ", "conduction_bottom_at": "Γ", "valence_spin_splitting_meV": 0, "valence_spin_splitting_coefficient_α_eV_Å": "under 0.05", "conduction_spin_splitting_meV": 0, "conduction_spin_splitting_coefficient_α_eV_Å": 0.08}, "structure": {"cell": {"a": 4.408, "b": 8.892, "c": 6.26}, "sites": [["Mg", "2a", 0, 0.1315, 0], ["Zn", "2a", 0, 0.6169, 0.0024], ["Te", "2a", 0, 0.3843, 0.2641], ["Te", "2a", 0, 0.8656, 0.2341]], "relaxed_in": "r²SCAN+rVV10", "starting_structure": "a calculated one from the Alexandria database"}, "ground_state": {"method": "r²SCAN+rVV10", "program": "dft", "energy_above_hull_meV_per_atom": 15, "magnetic_order": "none"}, "notes_on_the_results": {"notes": ["Without the coupling, the valence edge at Γ has three levels within 59 meV. With it, the second pair of levels there lies 35 meV lower than the first, and the third 849 meV lower. The closest fit to one threefold level has a split-off energy of 830 meV. That doesn't count as a value, since without the coupling another level lies 663 meV lower, and the coupling here may be strong enough to mingle the two.", "Without the coupling, the conduction edge isn't a threefold level that lies clear of the other bands, so it gets no split-off energy.", "Spins at the valence edge: the band's two branches lie within 1 meV of each other. Near Γ they have no splitting that is linear in k, or one with a coefficient under 0.05 eV Å. The fit gives about 0.019, which is too small to be resolved here.", "Spins at the conduction edge: the band's two branches lie within 1 meV of each other. Near Γ they part by 2αk, with a linear coefficient α of 0.08 eV Å along [1 0 0] and next to nothing across it. The spins keep mostly to one axis, along [0 1 0]. Their component along it makes up 100% of their squared length, with each direction of k weighted by its splitting squared. Rashba's pattern makes up 55% of the spins' squared length, with the same weights."]}, "run_times": {"this_property": ["r²SCAN single point, 2 runs (8 atoms): 10 s (36 k-points) and 17 s (144 k-points) on 4 vCPUs (AMD EPYC).", "r²SCAN single point with band energies, 2 runs (8 atoms, 36 k-points): 13 s (bands at 4 k-points) and 32 s (bands at 78 k-points) on 4 vCPUs (AMD EPYC).", "r²SCAN+SOC single point with band energies (8 atoms, 36 k-points, with a search for the band edges over many further k-points): 32 s on 16 vCPUs (AMD EPYC).", "Together these used 13 vCPU-minutes."]}}